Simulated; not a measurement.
{"formula": "SrAg3Rh4O12", "space_group": "Im-3", "property": "a calculation that gave no result", "of": {"calculation": "the spins' linear response", "settings": {"transition": "Curie", "functional": "r2SCAN"}}, "method": {"name": "the spins' linear response, for the crystal as relaxed in r²SCAN", "program": "dft"}, "notes": ["The remaining notes are on the crystal's structure and ground state.", "Without a U, r²SCAN can turn an insulating oxide or halide with moments into a metal.", "r²SCAN can give a metal moments that are too large, or that the real one lacks, and can choose the wrong order."], "caution": "The crystal's structure or ground state is in some doubt; see the notes after the results.", "structure": {"cell": {"a": 7.604}, "sites": [["Ag", "6b", 0, 0.5, 0.5], ["Sr", "2a", 0, 0, 0], ["Rh", "8c", 0.25, 0.25, 0.25], ["O", "24g", 0, 0.1779, 0.3001]], "relaxed_in": "r²SCAN", "starting_structure": "a calculated one from the Open Quantum Materials Database"}, "ground_state": {"method": "r²SCAN", "program": "dft", "energy_above_hull_meV_per_atom": 19, "magnetic_order": "ferromagnetic", "kind_of_order_is_decided_in_this_method": false}, "notes_on_the_results": {"notes": ["The calculation in r²SCAN gave no ordering temperature. In this calculation the moments die, so there is nothing to couple.", "The remaining notes are on the crystal's structure and ground state.", "The magnetic order is undecided, since the lowest states are too close to rank with confidence."]}, "run_times": {"this_calculation": ["r²SCAN single point (20 atoms, 4×4×4 k-mesh, spin-polarised, light settings): 15 s on 4 vCPUs (Intel Xeon)."]}}